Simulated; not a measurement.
{"formula": "BaRuGa3", "space_group": "Pm-3m", "property": "electric field gradients and quadrupole couplings", "method": {"name": "r²SCAN", "program": "dft", "known_error": "In our tests on 74 crystals, 83 quadrupole couplings of various elements lay typically 10% from the measured ones, and within 25% four times in five, though small ones can be far off."}, "notes": ["The gradients are for atoms at rest. Vzz is the tensor's principal value of largest size. A coupling is the size of eQVzz/h, for the isotope's tabulated quadrupole moment Q (Stone, IAEA, INDC(NDS)-0833, 2021)."], "values": {"sites": {"Ba": {"Vzz_1e21_V_per_m2": 0.0}, "Ru": {"Vzz_1e21_V_per_m2": 0.0}, "Ga": {"Vzz_1e21_V_per_m2": -20.3, "asymmetry": 0.0, "Vzz_axis": "along ⟨100⟩ (towards a neighbouring Ru)", "isotope": "69Ga", "quadrupole_coupling_size_MHz": 83.8, "highest_NQR_line_MHz": 41.9}}}, "structure": {"cell": {"a": 4.833}, "sites": [["Ba", "1a", 0, 0, 0], ["Ru", "1b", 0.5, 0.5, 0.5], ["Ga", "3c", 0, 0.5, 0.5]], "relaxed_in": "r²SCAN", "starting_structure": "a calculated one from the Alexandria database"}, "ground_state": {"method": "r²SCAN", "program": "dft", "energy_above_hull_meV_per_atom": 0, "magnetic_order": "none"}, "notes_on_the_results": {"notes": ["Among the atoms of Ga, Vzz lies along 3 different directions.", "By Löwdin's projections, Ga's p orbital along the axis of Vzz holds 0.83 electrons, and the two across it 0.52 each on average. These counts move charge from anions to cations, so they compare only between sites with like neighbours, and to about 0.03 electron. In our tests such counts followed large changes of a gradient, but not always those of about 10%."]}, "run_times": {"this_property": ["r²SCAN single point with electric field gradients, 2 runs (5 atoms): 12 s (13×13×13 k-mesh) and 15 s (3,456 k-points) on 4 vCPUs (AMD EPYC).", "r²SCAN single point (5 atoms, 864 k-points): 7 s on 4 vCPUs (AMD EPYC).", "Together these used 2.3 vCPU-minutes."]}}